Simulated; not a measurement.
{"formula": "NiS", "space_group": "P6_3/mmc", "property": "the elastic constants, and the bulk, shear and Young's moduli", "method": {"name": "small strains, starting from the crystal as relaxed in MS2", "program": "VASP 6.6.1", "run_in": "MS2", "as_run": ["VASP strained the relaxed crystal, in MS2."], "in_general": "The cell is strained slightly along each independent direction, its atoms are relaxed, and the elastic constants are read from the stresses, in the ground state's own method and magnetic order. The moduli are Hill's means for a dense polycrystal at 0 K. They say how a perfect crystal gives at first, and nothing of when it yields or breaks. Our DFT code, VASP or ABINIT gives the forces and stresses, and our own scripts fit the constants to them. Outside our DFT code they also relax the atoms, and they correct VASP's stress for its cutoff."}, "notes": ["VASP strained the relaxed crystal, in MS2."], "caution": "Some of these results are doubtful; see the notes after them.", "values": {"bulk_modulus_in_GPa": null, "shear_modulus_in_GPa": null, "Young's_modulus_in_GPa": null}, "structure": {"cell": {"a": 3.465, "c": 5.394}, "sites": [["Ni", "2a", 0, 0, 0], ["S", "2c", "1/3", "2/3", 0.25]], "relaxed_in": "MS2", "starting_structure": "a measured one from the Crystallography Open Database"}, "notes_on_the_results": {"notes": ["Stiffness: no reliable result. A strained cell lies 0.5 meV per atom lower than it would if its stress were linear in the strain, so the stresses give no reliable elastic constants. That can happen where a strain lets an open shell's orbitals or spins settle into another state, or where the crystal is near an instability.", "A linear fit to the stresses all the same gives, in GPa, C₁₁ = 194, C₁₂ = 83.6, C₁₃ = 79.0, C₃₃ = 186, C₄₄ = 48.5 (atoms relaxed under strains of about 1%, x along a and y in the plane of a and b). Hill's mean of those gives a bulk modulus of 117 GPa and a shear modulus of 52.5 GPa. These numbers may be far off, and don't count as results."]}, "run_times": {"this_calculation": ["The learned potential PET-OMat, finite-difference Hessian to precondition DFT's relaxation, 5 runs (4 atoms): 1 to 8 s each on 4 vCPUs (AMD EPYC), summing to 19 s.", "VASP, MS2 relaxation in a fixed cell for the elastic constants, 5 runs (4 atoms, 486 k-points, spin-polarised): from 2.5 min (1 step) to 12 min (3 steps) on 16 vCPUs, summing to 31 min.", "Together these used 8.3 vCPU-hours."]}}